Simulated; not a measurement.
{"title": "Ti dissolved in NiSi", "series": ["Guests in NiSi, between the sites", "Guests in NiSi, on the Ni site", "Guests in NiSi, on the Si site", "Ti in silicides, between the sites", "Ti in silicides, on a metal's site", "Ti in silicides, on a non-metal's site"], "method": "Plane-wave PAW DFT in our DFT code, in a neutral periodic cell of the ideal crystal, of fixed size, at 0 K, with no zero-point energy or spin–orbit coupling. The learned potential PET-MAD-S 1.6 proposed starting structures, and gives none of the values. r²SCAN relaxed them with quicker settings: a 2×2×2 k-mesh, a smearing of 0.2 eV, coarser grids, larger cores for a host's late metals, and plane waves that fade out around 390 eV. r²SCAN's energies are single points at those structures, on a 6×6×6 mesh (interpolated from a coarser one) with that cutoff at 510 eV and a search for lower electronic and magnetic states, and are extrapolated from a smearing of 0.1 eV to none. PBEsol, RPBE and optB86b-vdW gave single points on the coarse mesh, with spin only where r²SCAN has moments and with those structures stretched to each one's own lattice, and take r²SCAN's correction for the mesh.", "definitions": "A solution energy is that of putting one guest atom in the crystal, and is positive where that costs energy. The guest comes from hexagonal close-packed Ti. A removed host atom goes to a reservoir at either of two limits. Each is where the host meets that pure element (face-centred cubic Ni; diamond-cubic Si) or, if that comes first, where the other element's vacancies cost nothing. Each method has its own limits, which are named as in r²SCAN. These are outer bounds, which ignore antisites, the host's other compounds and any that the guest would form. A relaxation volume is by how much the defect would swell the crystal at a fixed shape (which the bulk modulus also assumes), from the cell's pressure. The strain energy is roughly what that swelling would take off the solution energy, and hasn't been taken off. A route's highest saddle includes the making of any vacancy, and so is its activation energy in equilibrium, along its easiest direction. Routes and sites that aren't listed aren't compared, and may be lower.", "known_errors": "These solution energies haven't been checked against measurements. Interstitials' barriers in compounds haven't been checked against measurements. In compounds, activation energies were on average 51% off the measured ones, and 9 of 10 were too high. That misses our mark for the values. In tests, a final mesh 1.6 times as dense moved 9 solution energies by 0.03 eV on average (0.9% of their size, and 0.06 eV at most). Cells of twice the size moved 15 solution energies by 0.05 eV on average (1.4% of their size, and 0.19 eV at most). VASP in our DFT code's place moved 9 solution energies by 0.01 eV on average (0.3% of their size, and 0.03 eV at most).", "doubts": ["Some of these results are doubtful; see the notes after them."], "host": {"name": "NiSi", "structure": "MnP type", "space_group": "Pnma (62)", "r²SCAN lattice constants, Å": [5.113, 3.343, 5.57], "r²SCAN bulk modulus, GPa": 182, "supercell": "96 sites, at least 11.14 Å from their images", "formation energy, eV per atom": {"r²SCAN": -0.47, "PBEsol": -0.59, "RPBE": -0.46, "optB86b-vdW": -0.49}, "r²SCAN mean Bader charges, e": {"Ni": -0.53, "Si": 0.53}, "r²SCAN chemical potentials, in eV from the pure elements'": {"Ni-rich": {"Ni": 0.0, "Si": -0.95}, "Si-rich": {"Ni": -0.95, "Si": 0.0}}}, "sites": {"on the Ni site": {"solution energy, eV": {"against pure Ni": {"r²SCAN": 1.36, "PBEsol": 1.43, "RPBE": 1.19, "optB86b-vdW": 1.24}, "Ni-rich": {"r²SCAN": 1.36, "PBEsol": 1.43, "RPBE": 1.19, "optB86b-vdW": 1.24}, "Si-rich": {"r²SCAN": 0.41, "PBEsol": 0.25, "RPBE": 0.26, "optB86b-vdW": 0.25}}, "agreement": "r²SCAN, PBEsol, RPBE and optB86b-vdW put its value against pure Ni from 1.19 to 1.43 eV, a spread of 18% of r²SCAN's value.", "in r²SCAN": {"guest's nearest atoms' distances, Å": {"Si": [2.41, 2.48, 2.49, 2.49, 2.49, 2.53], "Ni": [2.56, 2.64, 2.65, 2.81]}, "guest's Bader charge, e": 1.26, "guest's Bader volume, Å³": 9.3, "guest's moment, μB": 0.0, "relaxation volume, Å³": 8.9, "those distances in the perfect crystal, Å": {"Si": [2.26, 2.31, 2.31, 2.36, 2.39, 2.39], "Ni": [2.65, 2.65, 2.69, 2.69]}, "guest's distance from the site, Å": 0.22, "largest move of a host atom, Å": 0.22, "strain energy of the fixed cell, eV": 0.04, "atoms around the guest (x y z from it, Å)": "Si 1.91 -0.01 1.47; Si -1.61 -1.83 0.46; Si -1.61 1.83 0.46; Si 1.09 1.63 -1.54; Si 1.09 -1.64 -1.54; Si -0.73 0.00 -2.42; Ni -2.43 0.00 -0.81; Ni 0.19 1.74 1.98; Ni 0.19 -1.76 1.98; Ni 2.70 0.00 -0.80; Si -0.75 -0.01 3.15; Ni 0.12 3.23 -0.21; Ni 0.12 -3.24 -0.21"}}, "on the Si site": {"solution energy, eV": {"against pure Si": {"r²SCAN": 0.54, "PBEsol": 0.75, "RPBE": 0.56, "optB86b-vdW": 0.55}, "Ni-rich": {"r²SCAN": -0.41, "PBEsol": -0.43, "RPBE": -0.37, "optB86b-vdW": -0.43}, "Si-rich": {"r²SCAN": 0.54, "PBEsol": 0.75, "RPBE": 0.56, "optB86b-vdW": 0.55}}, "agreement": "r²SCAN, PBEsol, RPBE and optB86b-vdW put its value against pure Si from 0.54 to 0.75 eV, a spread of 39% of r²SCAN's value.", "in r²SCAN": {"guest's nearest atoms' distances, Å": {"Ni": [2.35, 2.36, 2.49, 2.49, 2.5, 2.54], "Si": [2.72, 2.73, 2.9, 3.0]}, "guest's Bader charge, e": 1.45, "guest's Bader volume, Å³": 9.4, "guest's moment, μB": 0.0, "relaxation volume, Å³": 3.6, "those distances in the perfect crystal, Å": {"Ni": [2.26, 2.31, 2.31, 2.36, 2.39, 2.39], "Si": [2.65, 2.65]}, "guest's distance from the site, Å": 0.29, "largest move of a host atom, Å": 0.24, "strain energy of the fixed cell, eV": 0.01, "atoms around the guest (x y z from it, Å)": "Ni 0.93 -1.90 -1.04; Ni 0.93 1.90 -1.04; Ni -1.78 0.00 1.74; Ni -1.74 -1.76 -0.29; Ni -1.74 1.76 -0.29; Ni 0.77 0.00 2.42; Si 1.72 1.73 1.22; Si 1.72 -1.73 1.22; Si 2.45 0.00 -1.56; Si -2.60 0.00 -1.49; Si -0.81 -1.69 -2.46; Si -0.81 1.70 -2.47; Ni 0.76 0.00 -3.03; Si -0.11 -3.35 0.33; Si -0.11 3.35 0.33"}}, "added, as an interstitial": {"solution energy, eV": {"r²SCAN": 1.81, "PBEsol": 1.81, "RPBE": 1.61, "optB86b-vdW": 1.66}, "agreement": "r²SCAN, PBEsol, RPBE and optB86b-vdW put it from 1.61 to 1.81 eV, a spread of 11% of r²SCAN's value.", "in r²SCAN": {"form": "The guest is on a site of Ni, 0.26 Å from its centre. An atom of Ni (2.5 Å from the guest) lies off the sites, 2.13 Å from an atom of Si.", "guest's nearest atoms' distances, Å": {"Si": [2.46, 2.48, 2.49, 2.51, 2.55, 2.6], "Ni": [2.46, 2.58, 2.6, 2.71, 2.89, 3.19]}, "guest's Bader charge, e": 1.3, "guest's Bader volume, Å³": 9.1, "guest's moment, μB": 0.0, "relaxation volume, Å³": 20.9, "atoms around the guest (x y z from it, Å)": "Si 1.63 -1.80 -0.42; Ni -1.76 1.68 -0.38; Si -1.90 -0.12 -1.58; Si -1.08 -1.60 1.58; Si 1.62 1.86 -0.41; Si 0.73 0.05 2.44; Ni 2.44 0.04 0.84; Ni -0.19 -1.69 -1.96; Si -1.04 1.70 1.67; Ni -0.08 1.83 -2.00; Ni -2.74 -0.08 0.91; Ni -0.12 -3.18 0.22; Si 0.75 0.05 -3.12; Ni -0.08 3.36 0.25", "strain energy of the fixed cell, eV": 0.22}}}, "compared": {"Ni-rich": {"lowest of these sites": {"r²SCAN": "Si site", "PBEsol": "Si site", "RPBE": "Si site", "optB86b-vdW": "Si site"}, "each route's highest saddle over the guest on its lowest site, eV": {"as an interstitial": {"r²SCAN": 4.52, "PBEsol": 4.49, "RPBE": 4.15, "optB86b-vdW": 4.45}, "by Ni vacancies": {"r²SCAN": 5.72, "PBEsol": 5.87, "RPBE": 5.18, "optB86b-vdW": 5.48}}, "lowest of these routes": {"r²SCAN": "as an interstitial", "PBEsol": "as an interstitial", "RPBE": "as an interstitial", "optB86b-vdW": "as an interstitial"}}, "Si-rich": {"lowest of these sites": {"r²SCAN": "Ni site", "PBEsol": "Ni site", "RPBE": "Ni site", "optB86b-vdW": "Ni site"}, "each route's highest saddle over the guest on its lowest site, eV": {"as an interstitial": {"r²SCAN": 3.69, "PBEsol": 3.81, "RPBE": 3.52, "optB86b-vdW": 3.76}, "by Ni vacancies": {"r²SCAN": 3.0, "PBEsol": 2.83, "RPBE": 2.7, "optB86b-vdW": 2.83}}, "lowest of these routes": {"r²SCAN": "by Ni vacancies", "PBEsol": "by Ni vacancies", "RPBE": "by Ni vacancies", "optB86b-vdW": "by Ni vacancies"}}}, "notes_on_the_results": {"doubts": ["The route by Ni vacancies has doubts, which its own record lists."]}, "run_times": ["r²SCAN relaxation of the perfect supercell, in our DFT code (96 atoms): 26 s on 16 vCPUs (AMD EPYC).", "r²SCAN single points at the full cutoff, on the fine mesh with a search for lower electronic states, and on the coarse mesh, in our DFT code, 12 runs (96 to 97 atoms): 836 to 2,466 s each on 16 vCPUs (AMD EPYC, Intel Xeon).", "single points in PBEsol, RPBE, optB86b-vdW, in our DFT code, 4 runs (96 to 97 atoms): 66 to 1,202 s each on 8 vCPUs (AMD EPYC, Intel Xeon).", "relaxations of a reference crystal or molecule in each functional, in our DFT code, 8 runs (1 to 8 atoms): 6 to 66 s each on 8 vCPUs (AMD EPYC).", "a search for single sites' forms with the learned potential PET-MAD-S 1.6, which only proposes structures, 2 runs (96 atoms): 65 to 108 s each on 4 vCPUs (AMD EPYC, Intel Xeon).", "r²SCAN relaxations of one site, in our DFT code, 2 runs (96 atoms): 86 to 111 s each on 8 vCPUs (AMD EPYC, Intel Xeon).", "a search for forms and paths with the learned potential PET-MAD-S 1.6, which only proposes structures (97 atoms): 1,929 s on 8 vCPUs (AMD EPYC).", "a stretch of the search for the lowest path, which is many r²SCAN relaxations and elastic bands, in our DFT code, 4 runs (97 atoms): 1,577 to 3,018 s each on 16 vCPUs (AMD EPYC)."]}